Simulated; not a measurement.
{"film": "amorphous Ta₃N₅", "guest": "K", "charge": "+1", "method": "Plane-wave PAW DFT in our DFT code, at Γ, in fixed periodic cells with one added atom of the guest. Many starts were proposed by a learned potential, and r²SCAN found every structure here, with a cutoff of 330 eV, coarse grids and a held total spin. Energies are single points at those structures, with a free spin and the program's search for lower electronic states, in r²SCAN, r²SCAN+rVV10 and PBEsol at 570 eV, and in HSE06 and DD-PBE0 at 510 eV. (The cutoffs are smooth, and the program's warnings quote their upper ends, 10% higher.) Another method may prefer another site, spin or path than r²SCAN's. DD-PBE0 is PBE0 with 1/ε∞ of exact exchange, here 0.11. A full shell with a wide gap was tested for a magnetic state only in r²SCAN. There is no spin–orbit coupling, and no thermal or zero-point term. A cell's highest filled and lowest empty Kohn–Sham levels are given where they lie at the guest, shifted for its images, which can put them outside the gap.", "cells": "The film is modelled by 5 periodic cells, with no surface, which were chosen from 8 for a low energy and a wide gap. They were quenched from the melt, with springs to keep hot anions from pairing: 3 by the learned potential NEP89, under 1 GPa, at a median of about 40 K/ps and 2 by the learned potential PET-MAD-S 1.6 at a median of about 300 K/ps. The learned potential PET-MAD-S 1.6 then annealed each briefly and kept whichever of 230 or more local disturbances lowered it, and r²SCAN+rVV10 relaxed it to zero stress. This record uses 2 of them.", "check_against_measurements": "This film and charge haven't been checked. In the method's main check, which it missed, singly charged ions' barriers in SiO₂ and As₂Se₃ were about a quarter too low. Six looser comparisons were from 56% too low to 31% too high, and four disputed or doubtful measurements were missed by factors of 2 to 9.", "known_errors": "Cells' barriers scatter by a median 21% of their mean. A missed chain leaves a barrier too high, and a missed site too low. Searched twice as hard from another seed, 11 barriers under 2.8 eV moved by a mean of 7% (37% at worst). Higher ones are usually too high: 11 moved by a mean of 12% (39% at worst), mostly downwards. The RPA, at r²SCAN's structures, differed from 113 full shells' barriers by a mean of 4%, and VASP's r²SCAN from 14 barriers by 1%. In cells four times as large, 9 barriers at charge +1 moved by a mean of 1.4%, and 3 other saddles weren't found again. Real films have rarer and deeper traps, and other defects, than a few small cells do.", "film_alone": {"atoms_in_a_cell": {"N": 70, "Ta": 42}, "density_g_per_cm3": 10.28, "r²SCAN_permittivity_at_Γ_as_a_median_of_three_cells": {"static": 42.15, "optical": 8.98}, "gap_at_Γ_eV": {"r²SCAN": 1.71, "r²SCAN+rVV10": 1.7, "PBEsol": 1.41, "HSE06": 2.33, "DD-PBE0": 2.14}}, "definitions": "A cell's barrier is the highest top on the lowest chain of hops found that takes the guest from its lowest site to a site at least 10 Å away, and counts from the lowest site. The search, in r²SCAN, pulled the guest from the low sites in many directions, ran elastic bands between some of them, converged the saddles that mattered, and relaxed to both sides of each. The other methods were run only at the first site and r²SCAN's one or two highest tops, so they can miss their own highest. It's that atom's own barrier, with no field and no other defect. The charge is the whole cell's, and the barrier has no correction for its images. The film's strain energy is that of its atoms as they stand, with the guest taken away, over the untouched film. Its lasting change compares the last site with the first, each emptied and relaxed. Two of the film's atoms count as bonded up to 0.33 Å over their covalent radii's sum, unless both are Si, Ge, B or P and they share two or more N, O or C neighbours. A bond is listed as broken or made only if their distance also changes by over 0.5 Å, and a metal's contacts with metals, Si or Ge aren't listed.", "this_charge's_mean_energy_over_the_stablest_at_mid-gap_eV": {"r²SCAN": 0.0, "HSE06": 0.0}, "methods_spread_percent_of_r²SCAN's": 9, "methods_agree_on_the_cells'_order": true, "by_cell": {"cell 1": {"search": "11 paths that a learned potential proposed, 292 pulls and 13 bands met 93 sites and 44 converged saddles, in 16,713 force calls, of which the last 5,052 gained little or nothing.", "r²SCAN": {"lowest_site": {"film's_bonds_changed": "none", "neighbours_Å": "N 2.50, N 2.51, N 2.66, N 2.69, N 2.86, N 3.08, N 3.25", "guest's_Bader_charge_e": 0.8, "cell's_moment_μB": 0, "film's_strain_energy_eV": 0.37, "atoms_within_3.6_Å_of_the_guest_xyz": "N -0.64 -1.96 1.42; N 1.95 0.15 -1.57; N 1.24 2.31 0.42; N -1.89 1.27 -1.43; N -2.44 0.36 1.46; N -2.47 -1.47 -1.11; Ta -3.12 0.21 -0.38; N 2.19 0.16 2.40; Ta 2.46 2.11 -1.14; Ta -1.56 -1.04 2.89; Ta 0.19 -3.48 0.64"}, "highest_top": {"distance_from_the_lowest_site_Å": 3.9, "film's_bonds_changed_since_then": "none", "neighbours_Å": "N 2.17, N 2.43, N 2.43, N 2.64, Ta 2.64, N 2.95, N 3.19", "guest's_Bader_charge_e": 0.72, "cell's_moment_μB": 0, "film's_strain_energy_eV": 2.14, "atoms_within_3.6_Å_of_the_guest_xyz": "N -0.03 -1.72 -1.32; N 0.35 1.08 2.15; N 0.56 1.98 -1.30; N -0.45 -1.80 1.88; Ta 0.99 2.28 0.88; N -1.99 0.42 -2.13; Ta -0.29 -3.00 0.26; Ta -0.91 -0.19 2.91; Ta -1.40 2.30 -1.46; N 2.57 -0.29 -1.87; Ta -1.63 -1.59 -2.39; N -0.80 3.19 0.41; N 1.67 -3.01 -0.26; N 3.03 1.77 0.15; Ta 1.72 -2.11 -2.22"}, "hops": [{"top_eV": 4.72, "neighbours_at_the_top_Å": "N 2.17, N 2.43, N 2.43, N 2.64, Ta 2.64, N 2.95, N 3.19", "next_site_eV": 2.17, "neighbours_there_Å": "N 2.58, N 2.64, N 2.65, N 2.74, N 2.78, N 2.80, Ta 2.83, N 2.85, Ta 3.08, Ta 3.09, N 3.13, N 3.25", "guest_moves_Å": 5.0, "film's_largest_move_Å": 0.3}, {"top_eV": 4.48, "top_is": "the highest point of a pull or a band, as no saddle converged", "neighbours_at_the_top_Å": "N 2.40, N 2.54, N 2.62, N 2.63, N 2.63, N 2.84, N 2.89, N 2.96, N 3.17", "next_site_eV": 2.83, "neighbours_there_Å": "N 2.51, N 2.54, N 2.55, N 2.58, N 2.60, N 2.69, Ta 2.74, N 2.80, Ta 2.83, N 2.94, N 3.15", "guest_moves_Å": 3.8, "film's_largest_move_Å": 0.4, "lesser_sites_passed": 5}, {"top_eV": 3.68, "neighbours_at_the_top_Å": "N 2.22, N 2.45, N 2.69, N 2.73, Ta 2.77, N 2.77, N 2.84, Ta 2.95, N 3.21, N 3.27", "next_site_eV": 2.11, "neighbours_there_Å": "N 2.37, N 2.47, N 2.47, N 2.69, N 2.81, N 2.82, N 2.85", "guest_moves_Å": 3.8, "film's_largest_move_Å": 0.4}, {"top_eV": 2.99, "top_is": "a site with next to no barrier beside it", "neighbours_at_the_top_Å": "N 2.48, N 2.49, N 2.71, N 2.76, N 2.78, N 2.84, N 3.04, N 3.12", "next_site_eV": 2.54, "neighbours_there_Å": "N 2.41, N 2.54, N 2.66, N 2.71, N 2.76, N 2.78, N 2.93, N 3.34", "guest_moves_Å": 0.3, "film's_largest_move_Å": 1.1, "lesser_sites_passed": 1}, {"top_eV": 3.03, "neighbours_at_the_top_Å": "N 2.43, N 2.52, N 2.66, N 2.73, N 2.76, N 2.78, N 2.83", "next_site_eV": 2.27, "neighbours_there_Å": "N 2.45, N 2.50, N 2.66, N 2.74, N 2.81, N 2.81, N 3.00", "guest_moves_Å": 0.1, "film's_largest_move_Å": 1.1}, {"top_eV": 3.55, "neighbours_at_the_top_Å": "N 2.43, N 2.55, N 2.75, N 2.76, N 2.86, N 3.17, N 3.20, N 3.24, N 3.26", "next_site_eV": 2.23, "neighbours_there_Å": "N 2.53, N 2.54, N 2.74, N 2.74, N 2.86, N 3.16, N 3.33", "guest_moves_Å": 5.2, "film's_largest_move_Å": 2.1, "lesser_sites_passed": 2}], "film's_bonds_changed_at_the_end": {"broken": {"Ta–N": 14}, "made": {"Ta–N": 12}}, "lasting_change_in_the_film_eV": 2.26}}, "cell 2": {"search": "7 paths that a learned potential proposed, 213 pulls and 7 bands met 139 sites and 37 converged saddles, in 18,390 force calls, of which the last 4,312 gained little or nothing.", "r²SCAN": {"lowest_site": {"film's_bonds_changed": {"broken": {"Ta–N": 27}, "made": {"Ta–N": 30}}, "neighbours_Å": "N 2.49, N 2.65, N 2.80, N 2.80, N 2.99, N 3.01, N 3.06, N 3.08, N 3.31", "guest's_Bader_charge_e": 0.79, "cell's_moment_μB": 0, "film's_strain_energy_eV": -0.02, "atoms_within_3.6_Å_of_the_guest_xyz": "N 2.31 -0.64 0.67; N 1.09 1.54 1.86; N 0.29 -1.68 -2.22; N -2.58 -0.10 -1.07; N -0.34 2.90 -0.67; N 0.65 -0.91 2.79; N -2.08 1.92 1.16; N -1.97 -1.23 2.02; Ta -3.10 -0.24 0.86; Ta -0.02 2.95 1.33; N 1.16 1.18 -2.86; Ta -1.94 -1.73 -2.15; Ta 0.54 -3.25 -0.78; N -1.52 -2.94 -0.75; N 1.34 -3.16 1.09"}, "highest_top": {"distance_from_the_lowest_site_Å": 5.4, "film's_bonds_changed_since_then": {"broken": {"Ta–N": 30}, "made": {"Ta–N": 24}}, "neighbours_Å": "N 2.33, N 2.57, N 2.58, N 2.73, Ta 2.76, N 2.82, N 2.90, Ta 2.96, Ta 3.00, N 3.19, N 3.21", "guest's_Bader_charge_e": 0.73, "cell's_moment_μB": 0, "film's_strain_energy_eV": 5.05, "atoms_within_3.6_Å_of_the_guest_xyz": "N 0.38 -1.34 1.87; N 1.01 1.45 1.87; N -1.81 -1.84 0.00; N -0.76 1.37 -2.24; Ta -2.03 -0.25 -1.85; N 1.72 2.14 -0.63; N -0.41 -1.52 -2.43; Ta -0.21 2.75 -1.09; Ta 2.74 0.53 -1.12; Ta 1.85 -0.28 2.46; N -3.07 0.56 -0.41; N 3.11 -0.25 0.70; N 2.34 -1.47 -1.63; Ta -1.00 -2.60 1.77; N -1.10 2.83 1.53; N -2.84 0.35 2.06"}, "hops": [{"top_eV": 4.84, "top_is": "the highest point of a pull or a band, as no saddle converged", "neighbours_at_the_top_Å": "N 2.36, N 2.44, Ta 2.48, N 2.54, N 2.55, N 2.60, N 2.68, N 2.77, N 3.16, N 3.32", "next_site_eV": 0.11, "neighbours_there_Å": "N 2.51, N 2.70, N 2.72, N 2.85, N 2.90, N 3.10, N 3.13, N 3.19, N 3.22, N 3.33", "guest_moves_Å": 0.3, "film's_largest_move_Å": 0.8}, {"top_eV": 6.15, "top_is": "the highest point of a pull or a band, as no saddle converged", "neighbours_at_the_top_Å": "N 2.34, N 2.39, N 2.60, N 2.69, N 2.70, N 2.81, N 3.25, N 3.25", "next_site_eV": 1.53, "neighbours_there_Å": "N 2.56, N 2.63, N 2.74, N 2.81, N 2.85, N 2.89, N 3.17, N 3.19", "guest_moves_Å": 5.3, "film's_largest_move_Å": 1.6, "lesser_sites_passed": 1}, {"top_eV": 4.49, "top_is": "the highest point of a pull or a band, as no saddle converged", "neighbours_at_the_top_Å": "N 2.29, N 2.41, N 2.45, N 2.51, Ta 2.83, N 2.91, N 3.12, N 3.25", "next_site_eV": 1.05, "neighbours_there_Å": "N 2.59, N 2.63, N 2.73, N 2.79, N 2.81, N 2.87, N 3.12, N 3.24", "guest_moves_Å": 0.1, "film's_largest_move_Å": 0.9, "lesser_sites_passed": 1}, {"top_eV": 4.42, "top_is": "the highest point of a pull or a band, as no saddle converged", "neighbours_at_the_top_Å": "N 2.33, N 2.37, N 2.41, N 2.65, N 2.96, Ta 3.02, N 3.03", "next_site_eV": 1.52, "neighbours_there_Å": "N 2.59, N 2.65, N 2.67, N 2.68, N 2.75, N 2.94, N 3.02, Ta 3.19, N 3.20, N 3.33", "guest_moves_Å": 1.3, "film's_largest_move_Å": 1.8}, {"neighbours_at_the_top_Å": "N 2.33, N 2.57, N 2.58, N 2.73, Ta 2.76, N 2.82, N 2.90, Ta 2.96, Ta 3.00, N 3.19, N 3.21", "next_site_eV": 3.84, "neighbours_there_Å": "N 2.44, N 2.45, N 2.49, N 2.59, N 2.71, N 2.74, N 2.75, N 2.93, N 3.11", "guest_moves_Å": 4.6, "film's_largest_move_Å": 0.9, "lesser_sites_passed": 1}, {"top_eV": 6.5, "top_is": "the highest point of a pull or a band, as no saddle converged", "neighbours_at_the_top_Å": "N 2.20, N 2.25, N 2.35, N 2.71, N 2.73, N 3.03, N 3.08, N 3.26", "next_site_eV": 1.24, "neighbours_there_Å": "N 2.42, N 2.55, N 2.60, N 2.70, N 2.75, N 2.85, N 2.98, N 3.01", "guest_moves_Å": 5.2, "film's_largest_move_Å": 1.1, "lesser_sites_passed": 7}], "film's_bonds_changed_at_the_end": {"broken": {"Ta–N": 35}, "made": {"Ta–N": 36}}, "lasting_change_in_the_film_eV": 0.87}}}, "doubts": ["Some of these results are doubtful; see the notes after them."], "notes_on_the_results": {"doubts": ["In cell 1 the guest leaves the film damaged, so a lower way probably exists, which may be a collective one.", "In cell 2 the guest leaves the film damaged, so a lower way probably exists, which may be a collective one."]}, "run_times": ["further relaxations at one charge, in r²SCAN at the searches' cutoff, in our DFT code, 2 runs (113 atoms): 1,224 to 1,536 s each on 8 vCPUs (AMD EPYC).", "a stretch of the search for hops, in r²SCAN at the searches' cutoff, in our DFT code, 10 runs (113 atoms): 4 to 8,455 s each on 16 vCPUs (AMD EPYC, Intel Xeon).", "searches for saddles and their ends with a learned potential, and not DFT, 4 runs (113 atoms): 429 to 914 s each on one shared H100.", "saddles from proposed paths, in r²SCAN at the searches' cutoff, in our DFT code, 2 runs (113 atoms): 7,798 to 19,755 s each on 8 vCPUs (Intel Xeon).", "bands that could complete a lower chain, in r²SCAN at the searches' cutoff, in our DFT code (113 atoms): 13 s on one H100.", "a stretch of the search for hops, in r²SCAN at the searches' cutoff, in our DFT code (113 atoms): 529 s on one H100.", "single points in r²SCAN, with the search for lower states, in our DFT code, 8 runs (112 to 113 atoms): 144 to 1,069 s each on 8 vCPUs (AMD EPYC 9755, Intel Xeon 6975P-C).", "single points in r²SCAN, then r²SCAN+rVV10, then PBEsol, with the search for lower states, in our DFT code, 4 runs (113 atoms): 211 to 384 s each on 8 vCPUs (AMD EPYC, AMD EPYC 9755, Intel Xeon 6975P-C).", "single points in HSE06, then DD-PBE0, with the search for lower states, in our DFT code, 4 runs (113 atoms): 18 to 48 s each on one H100.", "relaxations of the film with the guest taken out, in r²SCAN at the searches' cutoff, in our DFT code, 2 runs (112 atoms): 223 to 524 s each on 4 vCPUs (AMD EPYC 9755, Intel Xeon).", "single point with r²SCAN, then the RPA, in our DFT code, 2 runs (113 atoms): 55 to 57 s each on one H100."]}